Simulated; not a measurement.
{"material": "WSSe (Se–W–S from the bottom) on MoSSe (Se–Mo–S from the bottom), parallel", "series": ["One layer on MoSSe (Se–Mo–S from the bottom), parallel, on a common lattice: the upper layer changes", "WSSe (Se–W–S from the bottom) on one layer, parallel, on a common lattice: the lower layer changes"], "method": "Plane-wave PAW DFT in VASP, with static nuclei and a dipole correction, for a free-standing stack. It's relaxed in r²SCAN+rVV10 at 380 eV and 12×12 k-points, and again in each of rev-vdW-DF2, optB86b-vdW and LDA, on that method's own lattice. The layers are strained to one lattice, at which their tensions cancel, so there is no moiré. HSE06-D3(BJ) gives single points on the r²SCAN+rVV10 structures, at 350 eV and 9×9 k-points. Levels are generalised Kohn–Sham ones, on the mesh and the lines of symmetry, or for HSE06 on its mesh and at the main method's edges and valleys. Spin–orbit coupling is left out unless it's named, and starts with spin were tried in r²SCAN+rVV10. Each layer's type of structure is assumed, and it may never have been made in that form. The whole upper layer is shifted along the cell's long diagonal, and at each shift only its mean place in the plane is held. Each stacking keeps its symmetry, which in the hollows is threefold. Barriers and stresses are read from a Fourier series through those energies and slopes. Real bilayers switch by moving their walls, so the barrier gives no coercive field. The FFT grids are set by hand, so that compared runs share them, and VASP warns wherever one is under its accurate size.", "definitions": "In the eclipsed stacking the facing anions lie over each other, and the hollow ones are a third and two thirds of the cell's long diagonal from it. A stacking's letters are its planes' sites from the bottom, with capitals for the anions and a space between layers. Two layers are parallel if the sites run the same way from the first plane of each to its second. The binding energy is against the layers alone on the same lattice, per area of one interface, and a spacing is between the facing planes of atoms. The potential's step is the electrostatic potential in the vacuum above less that below, and so is positive where the dipole points up. An electron's vacuum level is that much higher below than above. The polarisation is the dipole per area, which is ε₀ times the step. The moved electrons are those that cross the middle of a gap as the layers are put together.", "known_errors": ["Against measurements, r²SCAN+rVV10's mean absolute error, as a share of their mean, is 16% for the steps of BN's and four dichalcogenides' parallel stacks of 2 to 6 layers (chiefly Wang et al., arXiv:2108.07659, and Cao et al., arXiv:2407.20303; 14 values, mostly too low; 18% in changes between like cases, with 13 of 16 the right way; mark met); 2.8% for a BN bilayer's steps up to 1.7 GPa (arXiv:2609.30491; 5 values, mostly too high; 13% in changes between like cases, with 10 of 10 the right way; mark met); 6% for the splittings at K between the layers of WSe₂ (2 values; 36% in changes between like cases, with 1 of 1 the right way; mark met); 7% for bilayers' shear modes (10 values, mostly too low; 29% in changes between like cases, with 4 of 4 the right way; mark met); 6% for their breathing modes (7 values, mostly too low; 48% in changes between like cases, with 5 of 5 the right way; mark met); 51% for a shear wall's width in WS₂ (Weston et al., arXiv:1911.12664, who don't define it; 1 value, too high; mark missed); 0.3% for hexagonal layers' lattice constants, against their bulk crystals' (11 values, mostly too high; 2.2% in changes between like cases, with 53 of 53 the right way; mark met); 1.6% for the distances between layers' middles, against their bulk crystals' (13 values, mostly too high; 3.4% in changes between like cases, with 67 of 67 the right way; mark met). The marks are our own, and were set beforehand.", "Barriers and binding energies weren't checked against measurements. In an early sample of these bilayers, the bridge's energy differs from the RPA's by 6% (40 cases, and 30% at worst) in r²SCAN+rVV10, and by 77% (40 cases, mostly above, and 124% at worst) in HSE06-D3(BJ). Neither the RPA nor HSE06-D3(BJ) has its own spacings, on which that energy depends steeply.", "The LDA has no long-range dispersion. Its binding energies in an early sample of bilayers differ from r²SCAN+rVV10's by 34% (144 cases, mostly below, and 50% at worst).", "In an early sample, Quantum ESPRESSO differs from VASP by 7% (47 cases, mostly below, and at worst −9.9 against +1.9 mV) in the step, and 11% (56 cases, mostly below, and 18% at worst) in the bridge's energy. Each such percentage is the sum of the differences' sizes over the sum of the values'. A later case can differ by more than the sample's worst.", "A Janus layer's own step differs between the codes through Quantum ESPRESSO's potentials, which were made for PBE. In one MoSSe layer its step is 11% under VASP's with PseudoDojo's and 5% over with SG15's, while harder potentials move VASP's by under 2%.", "Band edges and gaps weren't checked against measurements. These methods' gaps, HSE06's included, are usually under a free layer's quasiparticle gap."], "layers_from_the_bottom": [{"layer": "MoSSe (Se–Mo–S from the bottom)", "structure": "trigonal prismatic (H)", "r²SCAN+rVV10": {"own_lattice_constant_A": 3.236, "strain_percent": 0.02, "size_of_its_own_step_V": 0.741}}, {"layer": "WSSe (Se–W–S from the bottom)", "structure": "trigonal prismatic (H)", "r²SCAN+rVV10": {"own_lattice_constant_A": 3.237, "strain_percent": -0.02, "size_of_its_own_step_V": 0.716}}], "symmetry": "The two hollow stackings aren't related by symmetry, so they can differ in energy, and their dipoles needn't be opposite.", "lattice_constant_A": {"r²SCAN+rVV10": 3.236, "rev-vdW-DF2": 3.231, "optB86b-vdW": 3.229, "LDA": 3.186}, "binding_energy_in_the_lower_hollow_meV_per_A2": {"r²SCAN+rVV10": 21.96, "LDA": 13.62}, "stackings": {"first hollow": {"sites": "AbA BcB", "spacing_A": {"r²SCAN+rVV10": 3.213, "rev-vdW-DF2": 3.123, "optB86b-vdW": 3.138, "LDA": 3.017}, "potential's_step_mV": {"r²SCAN+rVV10": -1393.7, "rev-vdW-DF2": -1388.4, "optB86b-vdW": -1396.7, "LDA": -1336.9, "HSE06-D3(BJ)": -1488.2}, "upward_force_left_on_the_upper_layer_eV_per_A_per_cell": {"HSE06-D3(BJ)": -0.143}, "electrons_moved_up_1e12_per_cm2": {"r²SCAN+rVV10": [-1.98]}, "shear_mode_of_rigid_layers_per_cm": {"r²SCAN+rVV10": 15.7, "rev-vdW-DF2": 16.6, "optB86b-vdW": 16.3, "LDA": 18.3}, "breathing_mode_of_rigid_layers_per_cm": {"r²SCAN+rVV10": 29.3, "rev-vdW-DF2": 30.2, "optB86b-vdW": 29.7, "LDA": 30.1}, "gap_eV": {"r²SCAN+rVV10": 0.698, "rev-vdW-DF2": 0.721, "rev-vdW-DF2 with spin–orbit coupling": 0.53, "optB86b-vdW": 0.736, "LDA": 0.796, "HSE06": 1.029}, "valence_and_conduction_edges_against_the_vacuum_above_eV": {"r²SCAN+rVV10": [-5.926, -5.228], "rev-vdW-DF2": [-5.972, -5.25], "rev-vdW-DF2 with spin–orbit coupling": [-5.788, -5.259], "optB86b-vdW": [-5.935, -5.2], "LDA": [-5.957, -5.161], "HSE06": [-6.152, -5.123]}, "their_places": {"r²SCAN+rVV10": ["Γ, with 13% and 87% on the layers from the bottom", "K, with 100% and 0% on the layers from the bottom"], "rev-vdW-DF2 with spin–orbit coupling": ["K, with 1% and 99% on the layers from the bottom", "K, with 100% and 0% on the layers from the bottom"], "HSE06": ["Γ, with 12% and 88% on the layers from the bottom", "K, with 100% and 0% on the layers from the bottom"]}}, "second hollow": {"sites": "AbA CaC", "energy_over_the_first_hollow_meV_per_cell": {"r²SCAN+rVV10": -6.68, "optB86b-vdW": -8.36, "LDA": -12.02, "HSE06-D3(BJ)": -12.82}, "spacing_A": {"r²SCAN+rVV10": 3.163, "rev-vdW-DF2": 3.066, "optB86b-vdW": 3.082, "LDA": 2.938}, "potential's_step_mV": {"r²SCAN+rVV10": -1287.2, "rev-vdW-DF2": -1267.5, "optB86b-vdW": -1281.5, "LDA": -1178.2, "HSE06-D3(BJ)": -1388.7}, "upward_force_left_on_the_upper_layer_eV_per_A_per_cell": {"HSE06-D3(BJ)": -0.147}, "electrons_moved_up_1e12_per_cm2": {"r²SCAN+rVV10": [-5.32]}, "shear_mode_of_rigid_layers_per_cm": {"r²SCAN+rVV10": 17.9, "rev-vdW-DF2": 19.4, "optB86b-vdW": 19.0, "LDA": 22.2}, "breathing_mode_of_rigid_layers_per_cm": {"r²SCAN+rVV10": 29.7, "rev-vdW-DF2": 30.8, "optB86b-vdW": 30.2, "LDA": 31.6}, "gap_eV": {"r²SCAN+rVV10": 0.771, "rev-vdW-DF2": 0.796, "rev-vdW-DF2 with spin–orbit coupling": 0.655, "optB86b-vdW": 0.809, "LDA": 0.878, "HSE06": 1.096}, "valence_and_conduction_edges_against_the_vacuum_above_eV": {"r²SCAN+rVV10": [-5.896, -5.126], "rev-vdW-DF2": [-5.93, -5.133], "rev-vdW-DF2 with spin–orbit coupling": [-5.797, -5.142], "optB86b-vdW": [-5.897, -5.088], "LDA": [-5.872, -4.994], "HSE06": [-6.123, -5.027]}, "their_places": {"r²SCAN+rVV10": ["Γ, with 17% and 83% on the layers from the bottom", "K, with 100% and 0% on the layers from the bottom"], "rev-vdW-DF2 with spin–orbit coupling": ["K, with 0% and 100% on the layers from the bottom", "K, with 100% and 0% on the layers from the bottom"], "HSE06": ["Γ, with 15% and 85% on the layers from the bottom", "K, with 100% and 0% on the layers from the bottom"]}}, "bridge": {"sites": "midway between the hollows", "energy_over_the_first_hollow_meV_per_cell": {"r²SCAN+rVV10": 11.15, "LDA": 13.28, "HSE06-D3(BJ)": 21.01}, "spacing_A": {"r²SCAN+rVV10": 3.294, "LDA": 3.122}, "potential's_step_mV": {"r²SCAN+rVV10": -1351.6, "LDA": -1276.3, "HSE06-D3(BJ)": -1449.5}, "upward_force_left_on_the_upper_layer_eV_per_A_per_cell": {"HSE06-D3(BJ)": -0.135}}, "eclipsed": {"sites": "AbA AbA", "energy_over_the_first_hollow_meV_per_cell": {"r²SCAN+rVV10": 65.7, "optB86b-vdW": 66.28, "LDA": 64.14, "HSE06-D3(BJ)": 122.57}, "spacing_A": {"r²SCAN+rVV10": 3.783, "rev-vdW-DF2": 3.701, "optB86b-vdW": 3.708, "LDA": 3.717}, "potential's_step_mV": {"r²SCAN+rVV10": -1390.0, "rev-vdW-DF2": -1385.7, "optB86b-vdW": -1397.9, "LDA": -1336.2, "HSE06-D3(BJ)": -1484.8}, "upward_force_left_on_the_upper_layer_eV_per_A_per_cell": {"HSE06-D3(BJ)": -0.109}}}, "sliding_between_the_hollows": {"change_in_the_step_from_the_first_to_the_second_mV": {"r²SCAN+rVV10": 106.4, "rev-vdW-DF2": 120.8, "optB86b-vdW": 115.1, "LDA": 158.7, "HSE06-D3(BJ)": 99.5}, "half_the_change_in_polarisation_pC_per_m": {"r²SCAN+rVV10": 0.471, "rev-vdW-DF2": 0.535, "optB86b-vdW": 0.51, "LDA": 0.703, "HSE06-D3(BJ)": 0.44}, "methods_agree_on_that_change's_sign": "yes", "methods_agree_on_the_lower_hollow": "yes", "barrier_from_the_lower_hollow_meV_per_cell": {"r²SCAN+rVV10": 17.97, "LDA": 25.58}, "barrier_from_the_lower_hollow_meV_per_A2": {"r²SCAN+rVV10": 1.981, "LDA": 2.909}, "barrier_from_the_higher_hollow_meV_per_cell": {"r²SCAN+rVV10": 11.28, "LDA": 13.56}, "largest_shear_stress_out_of_the_lower_hollow_MPa": {"r²SCAN+rVV10": 508.0, "optB86b-vdW": 571.0, "LDA": 762.0}}, "r²SCAN+rVV10_along_the_long_diagonal": {"shift_from_the_eclipsed_stacking_A": [0.0, 0.934, 1.868, 2.335, 2.803, 3.27, 3.737, 4.671], "energy_meV_per_cell": [65.7, 40.47, 0.0, 6.95, 11.15, 2.88, -6.68, 39.6], "spacing_A": [3.783, 3.536, 3.213, 3.265, 3.294, 3.236, 3.163, 3.529], "potential's_step_mV": [-1390.0, -1378.9, -1393.7, -1380.7, -1351.6, -1313.3, -1287.2, -1361.8]}, "r²SCAN+rVV10_structure_in_the_second_hollow": {"cell_A": [[2.8026, -1.6181, 0.0], [2.8026, 1.6181, 0.0], [0.0, 0.0, 24.0]], "fractional_positions": {"Se": "0.0000 0.0000 0.2997; 0.6667 0.6667 0.5656", "Mo": "0.3333 0.3333 0.3703", "S": "0.0000 0.0000 0.4338; 0.6667 0.6667 0.7003", "W": "0.0000 0.0000 0.6365"}}, "run_times": ["r²SCAN+rVV10 relaxation in VASP, 15 runs (3 to 6 atoms): 67 to 389 s each on 8 vCPUs (AMD EPYC, Intel Xeon).", "r²SCAN+rVV10 relaxation in VASP, 6 runs (6 atoms): 180 to 465 s each on 16 vCPUs (AMD EPYC, Intel Xeon).", "r²SCAN+rVV10 single point and bands in VASP, 2 runs (6 atoms): 128 to 131 s each on 16 vCPUs (AMD EPYC).", "r²SCAN+rVV10 single points in VASP, 2 runs (6 atoms): 567 to 609 s each on 8 vCPUs (AMD EPYC).", "rev-vdW-DF2 relaxation in VASP, 18 runs (3 to 6 atoms): 28 to 372 s each on 8 vCPUs (AMD EPYC, Intel Xeon).", "rev-vdW-DF2 single point and bands in VASP, 2 runs (6 atoms): 109 to 173 s each on 8 vCPUs (AMD EPYC).", "rev-vdW-DF2 single point and bands with spin–orbit coupling in VASP, 2 runs (6 atoms): 368 to 453 s each on 16 vCPUs (AMD EPYC, Intel Xeon).", "rev-vdW-DF2 single points in VASP, 2 runs (6 atoms): 239 to 354 s each on 8 vCPUs (AMD EPYC).", "optB86b-vdW relaxation in VASP, 18 runs (3 to 6 atoms): 32 to 313 s each on 8 vCPUs (AMD EPYC, Intel Xeon).", "optB86b-vdW single point and bands in VASP, 2 runs (6 atoms): 91 to 121 s each on 8 vCPUs (AMD EPYC).", "optB86b-vdW single points in VASP, 2 runs (6 atoms): 241 to 291 s each on 8 vCPUs (AMD EPYC).", "LDA relaxation in VASP, 18 runs (3 to 6 atoms): 14 to 329 s each on 8 vCPUs (AMD EPYC, Intel Xeon).", "LDA single point and bands in VASP, 2 runs (6 atoms): 83 to 230 s each on 8 vCPUs (AMD EPYC).", "LDA single points in VASP, 2 runs (6 atoms): 155 to 190 s each on 8 vCPUs (AMD EPYC).", "HSE06-D3(BJ) single point in VASP, 4 runs (6 atoms): 933 to 1,743 s each on 32 vCPUs (AMD EPYC, Intel Xeon).", "r²SCAN+rVV10 single points with spin in VASP, 2 runs (6 atoms): 421 to 725 s each on 8 vCPUs (AMD EPYC).", "r²SCAN+rVV10 single points of the layers, together and alone, in VASP, 2 runs (6 atoms): 189 to 253 s each on 8 vCPUs (AMD EPYC)."]}